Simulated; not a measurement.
{"formula": "K2TlPuF6", "space_group": "P2_1/c", "property": "orbital make-up of the electronic states", "method": {"name": "r²SCAN+U (U = 1 eV on Pu), with Löwdin's projections of the states", "program": "dft", "known_error": "We haven't tested it with a U on an f shell, and without a U another choice of orbitals often changes a share by 10 to 60% of itself, and typically moves a centre by 0.1 eV, or by 0.3 for an early metal's d and 0.7 for a metal's p."}, "notes": ["The DFT code projects the states on free atoms' orbitals, made orthogonal by Löwdin's method, and our own script averages over energy, so counts and shares are approximate.", "A shell's centre is the mean energy of the middle 80% of its filled states, over all its element's atoms, and its marks are the means around their 10% and 90% points. Its count includes its share of the bonds, so a formally empty shell has one too.", "What a shell has below the lowest energy that is counted, as in the 2s bands of N, O and F, is left out, so its count can be short.", "Energies are from the valence-band top, and states are counted down to −12 eV, or −17 for K 3p and Tl 6s. A shell may have gaps between its marks, so its centre is a mean and needn't be a level. Weight in a distant band can pull a mark far out, and the centre too.", "The U lowers the filled states of the shell that it acts on and raises the empty ones, so these figures depend on its size.", "In reality the 5f states of Pu are much changed by spin–orbit coupling and by correlation, which are left out, so their figures are only a rough guide.", "The shares of the highest filled and the lowest empty state are means over any states that are degenerate with them. Those within 0.3 eV can differ, since a flatter band nearby can outweigh that state.", "The rest of the states lies in shells that aren't named, such as most elements' outer s, or in no orbital, as between the atoms. Most metals' empty p shells aren't projected on, so their neighbours' counts and shares take in part of that weight.", "The d shell of Pu is wide enough to take in part of the neighbours' states, so its weight in the filled states can be too high.", "These states are calculated without spin–orbit coupling, which would split Tl 6p.", "The remaining notes are on the crystal's structure and ground state.", "With spin–orbit coupling a gap in r²SCAN+U is usually too narrow, so it needn't be nearer the real one than the gap without.", "r²SCAN+U can choose the wrong magnetic order, or give one to a crystal that really has none."], "caution": "The crystal's structure or ground state is in some doubt; see the notes after the results.", "values": {"filled_shells": {"K 3p": {"electrons_per_atom": 6.0, "centre_eV": -13.81, "lower_mark_eV": -13.9, "upper_mark_eV": -13.7}, "Tl 6s": {"electrons_per_atom": 1.8, "centre_eV": -4.83, "lower_mark_eV": -6.9, "upper_mark_eV": -3.1}, "Tl 6p": {"electrons_per_atom": 0.4, "centre_eV": -5.49, "lower_mark_eV": -6.1, "upper_mark_eV": -4.8}, "Pu 6d": {"electrons_per_atom": 1.0, "centre_eV": -5.63, "lower_mark_eV": -6.2, "upper_mark_eV": -5.0}, "Pu 5f": {"electrons_per_atom": 5.2, "centre_eV": -0.48, "lower_mark_eV": -2.9, "upper_mark_eV": 0.0}, "F 2p": {"electrons_per_atom": 5.6, "centre_eV": -5.14, "lower_mark_eV": -5.9, "upper_mark_eV": -4.6}}, "shares_within_0.3_eV_of_the_valence_band_top_percent": {"Pu 5f": 96, "F 2p": 3, "the rest": 1}, "shares_within_0.3_eV_of_the_conduction_band_bottom_percent": {"Pu 5f": 87, "Tl 6p": 5, "F 2p": 5, "the rest": 3}, "shares_of_the_highest_filled_state_percent": {"Pu 5f": 97, "F 2p": 2, "the rest": 1}, "shares_of_the_lowest_empty_state_percent": {"Pu 5f": 87, "Tl 6p": 6, "F 2p": 3, "the rest": 3}, "other_spins_edge_below_the_valence_band_top_eV": 2.91, "other_spins_edge_above_the_conduction_band_bottom_eV": 0.14, "top_and_bottom_have_opposite_spins": false}, "structure": {"cell": {"a": 6.538, "b": 6.793, "c": 10.998, "beta": 123.69}, "sites": [["K", "4e", 0.2131, 0.0456, 0.7279], ["Tl", "2a", 0, 0, 0], ["Pu", "2d", 0.5, 0, 0.5], ["F", "4e", 0.1676, 0.1612, 0.467], ["F", "4e", 0.224, 0.7385, 0.3973], ["F", "4e", 0.4173, 0.1012, 0.2793]], "relaxed_in": "r²SCAN+U (U = 1 eV on Pu)", "starting_structure": "a calculated one from the Alexandria database"}, "ground_state": {"method": "r²SCAN+U", "program": "dft", "energy_above_hull_meV_per_atom": 66, "magnetic_order": "ferromagnetic", "kind_of_order_is_decided_in_this_method": false}, "notes_on_the_results": {"notes": ["The highest energy at which K 3p holds most of the states is −13.69 eV, and the next band begins 2.00 eV above that.", "The remaining notes are on the crystal's structure and ground state.", "The ground state's moments on plutonium are the spins alone, without the orbital moments that spin–orbit coupling brings. The real moments on plutonium, and their order, may be quite different, or they may vanish.", "The magnetic order is undecided, since the lowest states are too close to rank with confidence.", "The electrons with a U may settle in several states, and this is the lowest that a search found in this cell."]}, "run_times": {"this_property": ["r²SCAN+U single point with density of states (20 atoms, 48 k-points, 432-point k-mesh for the density of states, spin-polarised): 2.6 min on 16 vCPUs (Intel Xeon)."]}}